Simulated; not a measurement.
{"formula": "Cu3PSe4", "space_group": "I-42m", "property": "phonon spectrum", "method": {"name": "harmonic phonons by finite displacements in r²SCAN", "program": "The DFT code for the forces and phonopy 4.13 for the interpolation, with our own scripts for the force constants and sums", "known_error": "In our tests of r²SCAN on insulators without moments, the highest optical frequency at Γ, without any longitudinal shift, was typically 1.3% from the measured one (91 crystals) and the entropy at 298 K 1.2% (62), with nine in ten within about 6 and 4%, but one soft polar mode was 30% too low."}, "notes": ["The force constants are from frozen waves at 4 distinct wavevectors, on a superlattice that is at least 10 Å across.", "The sums over the modes are given whether or not the crystal survives to each temperature, and leave out anharmonicity and thermal expansion.", "An instability between the calculated wavevectors could be missed, as could a weak one to a uniform strain.", "The Debye temperature is that of a Debye spectrum with the same mean frequency, and can lie far from the usual one, which rests on the sound waves.", "The dispersion's lines are in the reciprocal axes of the conventional cell, and run from Γ up to the wave that doubles the primitive cell. A point with * is interpolated, which is least sure for the lowest branches, and can make a real mode imaginary. Without the LO–TO splitting, its longitudinal modes may be too low at ζ = 0, and any interpolated point is less sure.", "Wavevectors q are in the reciprocal axes of the conventional cell.", "The remaining notes are on the crystal's structure and ground state.", "r²SCAN puts Cu's and Ag's filled d levels too high, so such a compound's gap is typically 0.6 to 1.1 eV too narrow, and can close."], "caution": "Some of these results are doubtful; see the notes after them.", "structure": {"cell": {"a": 5.497, "c": 10.826}, "sites": [["Cu", "2a", 0, 0, 0], ["Cu", "4d", 0, 0.5, 0.25], ["P", "2b", 0, 0, 0.5], ["Se", "8i", 0.239, 0.239, 0.3767]], "relaxed_in": "r²SCAN", "starting_structure": "a calculated one from the Open Quantum Materials Database"}, "values": {"has_imaginary_modes": false, "highest_frequency_cm-1": 364, "optical_frequencies_at_gamma_cm-1": [55, 55, 71, 98, 98, 102, 147, 147, 162, 178, 183, 184, 191, 191, 193, 199, 199, 227, 332, 332, 354], "frequencies_at_zone_boundary_cm-1": {"q = (1/2, 1/2, 0)": [47, 52, 56, 58, 59, 72, 80, 92, 134, 138, 141, 148, 174, 180, 184, 192, 193, 202, 203, 212, 214, 344, 354, 364], "q = (0, 0, 1)": [50, 50, 58, 59, 59, 85, 88, 88, 118, 126, 148, 148, 170, 188, 188, 192, 199, 199, 199, 204, 215, 353, 353, 360], "q = (1/2, 0, 1/2)": [53, 54, 63, 63, 68, 89, 95, 98, 123, 124, 140, 148, 178, 179, 184, 192, 192, 197, 206, 209, 215, 335, 344, 352]}, "dispersion_cm-1": {"(ζ, 0, 0)": {"ζ = 0": [0, 0, 0, 55, 55, 71, 98, 98, 102, 147, 147, 162, 178, 183, 184, 191, 191, 193, 199, 199, 227, 332, 332, 354], "ζ = 1/4*": [36, 40, 57, 59, 62, 69, 93, 96, 104, 142, 143, 158, 177, 180, 186, 187, 193, 195, 203, 204, 222, 336, 339, 346], "ζ = 1/2*": [53, 59, 59, 61, 70, 89, 92, 101, 114, 134, 135, 150, 177, 179, 184, 191, 194, 196, 208, 209, 214, 337, 344, 350], "ζ = 3/4*": [52, 56, 59, 62, 64, 87, 87, 93, 124, 131, 142, 146, 174, 181, 189, 189, 197, 197, 202, 208, 214, 349, 352, 354], "ζ = 1": [50, 50, 58, 59, 59, 85, 88, 88, 118, 126, 148, 148, 170, 188, 188, 192, 199, 199, 199, 204, 215, 353, 353, 360]}, "(ζ, ζ, 0)": {"ζ = 0": [0, 0, 0, 55, 55, 71, 98, 98, 102, 147, 147, 162, 178, 183, 184, 191, 191, 193, 199, 199, 227, 332, 332, 354], "ζ = 1/8*": [25, 28, 47, 55, 59, 70, 94, 97, 104, 143, 146, 160, 178, 182, 184, 190, 191, 196, 199, 204, 225, 333, 337, 350], "ζ = 1/4*": [43, 52, 55, 61, 66, 82, 83, 96, 104, 139, 144, 155, 177, 180, 185, 189, 191, 200, 200, 210, 220, 337, 345, 348], "ζ = 3/8*": [49, 56, 59, 59, 64, 74, 81, 92, 122, 140, 142, 150, 174, 181, 184, 191, 192, 201, 202, 214, 214, 341, 350, 359], "ζ = 1/2": [47, 52, 56, 58, 59, 72, 80, 92, 134, 138, 141, 148, 174, 180, 184, 192, 193, 202, 203, 212, 214, 344, 354, 364]}, "(0, 0, ζ)": {"ζ = 0": [0, 0, 0, 55, 55, 71, 98, 98, 102, 147, 147, 162, 178, 183, 184, 191, 191, 193, 199, 199, 227, 332, 332, 354], "ζ = 1/4*": [19, 19, 33, 55, 55, 69, 96, 96, 101, 147, 147, 159, 176, 186, 187, 191, 191, 194, 199, 199, 226, 335, 335, 355], "ζ = 1/2*": [36, 36, 56, 56, 62, 64, 93, 93, 99, 148, 148, 152, 173, 189, 189, 190, 192, 195, 198, 198, 223, 343, 343, 357], "ζ = 3/4*": [47, 47, 58, 58, 60, 81, 89, 89, 104, 140, 148, 148, 171, 188, 188, 192, 198, 199, 199, 200, 218, 350, 350, 359], "ζ = 1": [50, 50, 58, 59, 59, 85, 88, 88, 118, 126, 148, 148, 170, 188, 188, 192, 199, 199, 199, 204, 215, 353, 353, 360]}}, "density_of_states": {"bin_width_cm-1": 20, "percent_of_modes": [0, 1, 12, 10, 11, 2, 6, 8, 7, 18, 12, 1, 0, 0, 0, 0, 2, 11, 0]}, "mean_frequency_cm-1": 162, "mean_frequency_by_element_cm-1": {"Cu": 122, "P": 310, "Se": 155}, "debye_temperature_of_the_mean_frequency_K": 310, "widest_gap_cm-1": 105, "branch_groups": [{"branches": 12, "range_cm-1": [0, 162], "kinetic_energy_percent": {"Cu": 53, "Se": 43}}, {"branches": 9, "range_cm-1": [170, 227], "kinetic_energy_percent": {"Se": 71, "Cu": 28}}, {"branches": 3, "range_cm-1": [332, 364], "kinetic_energy_percent": {"P": 85, "Se": 14}}], "zero_point_energy_meV_per_atom": 30.1, "vibrational_free_energy_meV_per_atom": {"50 K": 29, "100 K": 24, "200 K": 3, "298 K": -29, "600 K": -171, "1000 K": -419}, "vibrational_entropy_J_per_K_mol_atoms": {"50 K": 5.0, "100 K": 13.5, "200 K": 27.0, "298 K": 36.0, "600 K": 52.9, "1000 K": 65.5}, "isochoric_heat_capacity_J_per_K_mol_atoms": {"50 K": 8.5, "100 K": 16.3, "200 K": 21.8, "298 K": 23.4, "600 K": 24.5, "1000 K": 24.8}, "isochoric_specific_heat_at_298_K_J_per_g_K": 0.349, "mean_on_site_force_constant_N_per_m": {"Cu": 68, "P": 190, "Se": 133}, "rms_displacement_along_one_axis_at_298_K_Å": {"Cu": 0.13, "P": 0.088, "Se": 0.099}, "rms_displacement_along_one_axis_at_0_K_Å": {"Cu": 0.053, "P": 0.048, "Se": 0.043}, "rms_displacement_by_axis_at_298_K_Å": {"Cu": {"c": 0.128, "perpendicular to c": 0.13}, "P": {"c": 0.087, "perpendicular to c": 0.088}, "Se": {"c": 0.1, "perpendicular to c": 0.098}}}, "ground_state": {"method": "r²SCAN", "program": "dft", "energy_above_hull_meV_per_atom": 0, "magnetic_order": "none"}, "notes_on_the_results": {"notes": ["With so small a gap the electrons are smeared by 0.15 eV, as a metal's are, which can put some of them across it.", "The band gap in r²SCAN is too small for Born charges, so the LO–TO splitting is left out near Γ, and the top of each band of modes may be too low. So may the highest frequency, and any gap between the bands may be too wide or not be real.", "The zone's boundary is listed only where a wave doubles the cell. The softest mode there has 55% of its kinetic energy on Cu and 45% on Se, and moves the atoms mostly perpendicular to c. Cu moves furthest."]}, "run_times": {"this_property": ["r²SCAN single point (8 atoms, 600 k-points): 34 s on 4 vCPUs (AMD EPYC).", "r²SCAN single point, 34 runs: from 31 s (8 atoms, 600 k-points) to 2.0 min (16 atoms, 300 k-points) on 16 vCPUs (AMD EPYC), summing to 38 min.", "phonopy, phonon spectrum and thermal properties from given force constants (8 atoms): 1 s on 4 vCPUs (AMD EPYC).", "phonopy, phonon density of states from given force constants (8 atoms): 1 s on 4 vCPUs (AMD EPYC).", "phonopy, phonon dispersion from given force constants (8 atoms): 2 s on 4 vCPUs (AMD EPYC).", "Together these used 10 vCPU-hours."]}}